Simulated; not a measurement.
{"formula": "Sc3PtN", "space_group": "Pnma", "property": "electric field gradients and quadrupole couplings", "method": {"name": "r²SCAN", "program": "dft", "known_error": "In our tests on 74 crystals, 83 quadrupole couplings of various elements lay typically 10% from the measured ones, and within 25% four times in five, though small ones can be far off."}, "notes": ["The gradients are for atoms at rest. Vzz is the tensor's principal value of largest size. A coupling is the size of eQVzz/h, for the isotope's tabulated quadrupole moment Q (Stone, IAEA, INDC(NDS)-0833, 2021). A site's number counts its element's sites in the structure's order.", "Spin–orbit coupling is left out, which can move the gradients at and beside Pt. In our tests it moved some heavy elements' by next to nothing, and Bi's in Bi₂Se₃ by over half."], "caution": "Some of these results are doubtful; see the notes after them.", "structure": {"cell": {"a": 6.138, "b": 8.748, "c": 6.119}, "sites": [["Sc", "4c", 0.0153, 0.25, 0.0609], ["Sc", "8d", 0.2039, 0.0304, 0.7027], ["Pt", "4c", 0.4724, 0.25, 1.0001], ["N", "4a", 0, 0, 0]], "relaxed_in": "r²SCAN", "starting_structure": "a calculated one from the Alexandria database"}, "values": {"sites": {"Sc1": {"Vzz_1e21_V_per_m2": -6.15, "asymmetry": 0.22, "Vzz_axis": "along b (towards a neighbouring N)", "isotope": "45Sc", "quadrupole_coupling_size_MHz": 32.7, "highest_NQR_line_MHz": 6.97}, "Sc2": {"Vzz_1e21_V_per_m2": -5.64, "asymmetry": 0.34, "Vzz_axis": "towards a neighbouring N", "isotope": "45Sc", "quadrupole_coupling_size_MHz": 30.0, "highest_NQR_line_MHz": 6.35}, "Pt": {"Vzz_1e21_V_per_m2": null}, "N": {"Vzz_1e21_V_per_m2": -0.16, "asymmetry": 0.93, "isotope": "14N", "quadrupole_coupling_size_MHz": 0.077, "highest_NQR_line_MHz": 0.076}}}, "ground_state": {"method": "r²SCAN", "program": "dft", "energy_above_hull_meV_per_atom": 19, "magnetic_order": "none"}, "notes_on_the_results": {"notes": ["In 10²¹ V/m², Vzz comes out as +19.9 (asymmetry 0.16) at Pt. That isn't given as a value, since it's what is left of large parts that cancel, on which our codes have disagreed.", "At N, a coarser mesh of k-points may change the gradient by up to a quarter, or by 0.04 × 10²¹ V/m² where it is small.", "Where the asymmetry is near 1, Vzz's sign and axis say little."]}, "run_times": {"this_property": ["r²SCAN single point with electric field gradients, 2 runs (20 atoms): 12 s (280 k-points) and 24 s (576 k-points) on 16 vCPUs (AMD EPYC)."]}}